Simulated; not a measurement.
{"material": "amorphous SiO₂/largely crystalline HfO₂ with an oxide layer of 50% Lu and 50% P", "family": "dipole layers between amorphous silica and largely crystalline hafnia", "design": {"dopant": "P", "codopant": "Lu", "share": 50}, "added_cations_1e14_per_cm2": {"Lu": 3.63, "P": 3.63}, "method": "Learned potentials made this structure. NEP89 quenched the two films, and PET-MAD relaxed them, and then, with every mass set to 25 u, melted the middle of the stack at 5000 K, held it at 3200 K for 4.5 ps, cooled it to 1400 K in 9 ps and then to 100 K, and relaxed it. r²SCAN at 500 eV (PAW, Γ point, dipole correction) then relaxed it for up to 12 steps, towards 0.12 eV/Å. Atoms tagged 0 stayed where the potentials put them, and those tagged 2 moved as one body. The undoped stacks' and crystalline oxides' values were calculated beforehand in the DFT code, with the same PAW files. A threshold shift is the vacuum step of a blank, which is the same stack with a layer of HfO₂, less this stack's. In trials with P alone, no chain of bonds joined the silica to the hafnia in 3 of 16 cells. The shift of such a cell is that of two separate faces with the oxide between them, and not of a bonded gate stack.", "check_against_measurements": "This method missed its check: for six elements, differences between mean shifts were 0.32 V off, where 0.25 was allowed and predicting no change gives 0.44. That supports a large change's direction, and not its size. The other quantities are unchecked. No measured shift was compared for Lu. No measured shift was compared for P.", "limits": "There is no silicon channel, gate metal or fixed charge, and the layer was put at the interface by hand. The potentials have no explicit long-range electrostatics. PET-MAD's energies favour large dipoles more than r²SCAN's do, so it probably exaggerates differences between layers. The slab's free faces can set its gap. The melt's height is fixed by an assumed volume for each oxide, which the added thickness mostly repeats.", "note": "This is one small glass. Its step scatters from glass to glass by 0.6 to 1.2 V, depending on the layer, so only the mean of many is a prediction. A state's shares are as the DFT code divides it among the atoms, and another division would give other shares.", "zero_of_the_shifts": "The blank only adds HfO₂ to HfO₂, which should shift nothing, yet its vacuum step lies 0.26 ± 0.05 V from that of the stack with no layer, for an unknown cause. So the zero of these shifts is unsure by about that much, and those from the blank were mostly more negative than the measured ones.", "threshold_shift_of_all_cells_V": {"mean": -0.295, "standard_error": 0.094, "cells": 126, "mean_from_the_stack_with_no_layer": -0.034}, "r2SCAN": {"vacuum_step_hafnia_less_silica_eV": -0.724, "slab_gap_eV": 4.159, "highest_filled_state_shares": {"Si": 0.0, "O": 0.94, "Hf": 0.06, "P": 0.01, "Lu": 0.0}, "lowest_empty_state_shares": {"Si": 0.0, "O": 0.4, "Hf": 0.59, "P": 0.0, "Lu": 0.01}, "threshold_shift_V": -0.68, "largest_force_left_eV_per_angstrom": 0.084, "dopants": {"Lu": {"effective_coordination_number": 5.06, "oxygen_bond_angstrom": 2.183, "share_of_its_oxygens_on_Si": 0.05, "share_of_its_oxygens_on_Hf": 0.63}, "P": {"effective_coordination_number": 3.95, "oxygen_bond_angstrom": 1.54, "share_of_its_oxygens_on_Si": 0.12, "share_of_its_oxygens_on_Hf": 0.5}}, "Si_O_Si_bridges": 46, "oxygens_on_one_Si": 4, "O_O_bonds": 0}, "structure_from_the_learned_potentials": {"cell_angstrom": [10.5, 10.5, 30.0], "elements": "Si O Si O O Si Si O Si O O O O Si O Si O O O O Si O Si O O Si Si Si O O O O Si O O Si O O O Si O O O Si O Si O O O O O O O Si Si O O O O O O O Si Si Si O Si O O Si O O O Hf O O O Hf Hf O Hf O O O O O O O O O O Hf O O O Hf O O O Hf O O O O O Hf O O O Hf O Hf O Hf Hf O Hf O O O O O Hf Hf O Hf Hf O O O Hf O Hf Hf O O Hf O O O Hf O Hf Hf P O O O O P Lu O Lu Lu O O P O O O O Lu P O O O O O", "tags": "000011000110111111111010000111101010110101001101010011001110000000001100122111212212122122211111112122112221221221221211122211112212211221222111111111111111111111111111", "positions_angstrom": [[4.75, 7.036, 8.826], [2.42, 5.132, 6.08], [0.911, 1.338, 6.345], [9.968, 1.146, 5.576], [8.145, 0.124, 12.049], [7.405, 5.737, 9.57], [4.015, 5.354, 6.457], [6.361, 6.863, 9.036], [9.177, 10.267, 6.009], [10.358, 8.153, 10.137], [5.466, 0.974, 11.991], [8.077, 5.046, 8.178], [4.965, 6.313, 15.978], [4.099, 0.758, 11.107], [6.716, 4.628, 10.618], [0.352, 8.178, 11.702], [3.016, 4.461, 10.662], [9.996, 7.14, 12.557], [4.485, 0.858, 9.542], [2.225, 8.758, 9.422], [1.738, 4.664, 9.594], [4.184, 5.686, 8.066], [3.04, 8.428, 10.781], [8.884, 2.545, 8.29], [4.571, 6.675, 5.669], [6.017, 2.934, 6.432], [1.333, 4.062, 6.673], [7.008, 1.149, 11.51], [1.941, 7.814, 11.818], [6.231, 4.235, 13.426], [3.626, 9.76, 11.466], [9.097, 10.41, 7.649], [0.774, 2.222, 13.677], [2.568, 8.235, 5.688], [2.936, 1.847, 11.378], [8.727, 3.839, 7.317], [0.109, 9.698, 12.177], [7.045, 1.082, 9.896], [7.56, 3.459, 6.228], [8.519, 6.533, 12.27], [10.188, 4.301, 6.68], [7.568, 2.568, 11.962], [1.618, 2.688, 5.839], [0.97, 7.788, 9.041], [1.317, 6.197, 9.286], [9.718, 0.44, 11.676], [4.386, 8.223, 7.765], [10.261, 1.682, 12.552], [6.209, 0.022, 7.684], [9.83, 0.76, 10.097], [0.701, 8.116, 7.506], [10.209, 9.089, 5.488], [0.83, 3.637, 10.544], [2.167, 3.283, 11.47], [6.171, 10.5, 6.054], [0.667, 1.459, 7.944], [8.308, 6.585, 10.63], [1.73, 3.357, 13.029], [4.166, 7.362, 10.309], [5.818, 1.536, 5.593], [7.659, 10.104, 5.478], [1.819, 3.884, 8.195], [4.148, 8.184, 6.143], [5.887, 1.155, 8.794], [1.2, 8.951, 6.202], [4.926, 4.071, 6.04], [9.696, 1.158, 8.534], [5.078, 9.391, 5.553], [10.476, 2.715, 14.973], [7.246, 4.112, 12.087], [1.77, 10.483, 6.214], [5.759, 2.565, 8.003], [1.477, 7.767, 20.925], [4.278, 2.527, 24.097], [0.278, 9.531, 22.509], [9.2, 6.544, 18.627], [0.123, 7.795, 17.027], [2.586, 0.729, 18.91], [6.944, 7.777, 22.994], [1.706, 1.05, 16.785], [4.28, 6.026, 24.096], [3.135, 0.778, 24.519], [1.485, 0.902, 20.781], [5.577, 7.776, 24.467], [6.332, 3.228, 18.287], [0.28, 6.029, 22.509], [5.528, 9.53, 22.51], [10.313, 4.694, 17.026], [0.325, 4.277, 24.464], [8.054, 2.527, 22.706], [8.056, 6.028, 22.704], [0.442, 2.887, 16.91], [6.832, 7.829, 20.869], [9.372, 0.825, 20.402], [1.409, 4.204, 20.937], [2.704, 8.044, 19.414], [6.694, 4.274, 20.866], [1.256, 2.566, 18.808], [8.384, 4.278, 24.517], [5.919, 6.113, 20.26], [5.525, 2.528, 22.51], [3.136, 7.778, 24.518], [9.486, 4.22, 19.95], [9.173, 9.116, 18.6], [0.275, 2.526, 22.506], [9.53, 2.526, 24.093], [3.134, 4.278, 24.522], [6.518, 5.835, 18.348], [5.576, 4.276, 24.466], [9.532, 9.526, 24.097], [4.45, 4.838, 19.475], [9.529, 6.026, 24.094], [0.328, 0.778, 24.466], [5.712, 2.644, 20.103], [1.693, 4.278, 22.993], [2.806, 9.528, 22.707], [5.626, 9.389, 20.351], [5.528, 6.027, 22.509], [3.71, 9.877, 19.908], [6.359, 0.801, 20.645], [9.522, 7.787, 20.842], [8.386, 0.779, 24.521], [4.28, 9.528, 24.096], [6.943, 0.778, 22.995], [2.286, 6.577, 15.033], [10.451, 6.129, 20.416], [5.057, 4.729, 17.289], [3.017, 7.551, 17.501], [2.803, 2.528, 22.708], [2.807, 6.026, 22.707], [2.613, 4.157, 19.334], [5.576, 0.779, 24.468], [1.692, 0.777, 22.992], [3.527, 7.83, 15.677], [9.183, 2.32, 17.476], [8.055, 9.528, 22.713], [1.695, 7.777, 22.992], [1.36, 9.58, 18.928], [8.386, 7.775, 24.52], [0.327, 7.779, 24.465], [6.942, 4.277, 22.992], [4.431, 7.493, 20.214], [10.322, 9.544, 20.36], [10.459, 2.434, 20.489], [9.285, 7.856, 17.744], [5.986, 9.198, 18.364], [1.735, 1.0, 14.255], [7.266, 4.878, 15.72], [8.565, 4.913, 12.54], [5.554, 9.978, 17.103], [6.857, 7.078, 15.311], [10.337, 10.469, 15.554], [1.36, 6.123, 16.832], [8.48, 1.077, 15.949], [5.25, 3.479, 15.626], [5.4, 8.954, 15.904], [1.352, 0.156, 15.534], [8.169, 7.803, 16.698], [1.595, 6.034, 19.097], [2.238, 9.446, 15.461], [7.473, 2.527, 14.81], [8.319, 4.489, 18.114], [6.567, 3.734, 14.897], [3.765, 2.328, 19.618], [6.702, 0.39, 16.701], [4.231, 0.192, 17.402], [7.447, 7.158, 13.289], [2.932, 4.366, 17.324]]}, "structure_after_r2SCAN": {"cell_angstrom": [10.5, 10.5, 30.0], "elements": "Si O Si O O Si Si O Si O O O O Si O Si O O O O Si O Si O O Si Si Si O O O O Si O O Si O O O Si O O O Si O Si O O O O O O O Si Si O O O O O O O Si Si Si O Si O O Si O O O Hf O O O Hf Hf O Hf O O O O O O O O O O Hf O O O Hf O O O Hf O O O O O Hf O O O Hf O Hf O Hf Hf O Hf O O O O O Hf Hf O Hf Hf O O O Hf O Hf Hf O O Hf O O O Hf O Hf Hf P O O O O P Lu O Lu Lu O O P O O O O Lu P O O O O O", "tags": "000011000110111111111010000111101010110101001101010011001110000000001100122111212212122122211111112122112221221221221211122211112212211221222111111111111111111111111111", "positions_angstrom": [[4.75, 7.036, 8.826], [2.42, 5.132, 6.08], [0.911, 1.338, 6.345], [9.968, 1.146, 5.576], [8.147, 0.164, 12.069], [7.417, 5.747, 9.541], [4.015, 5.354, 6.457], [6.361, 6.863, 9.036], [9.177, 10.267, 6.009], [10.373, 8.179, 10.14], [5.468, 0.992, 11.985], [8.077, 5.046, 8.178], [4.868, 6.414, 15.705], [4.099, 0.788, 11.106], [6.709, 4.662, 10.575], [0.355, 8.205, 11.709], [3.036, 4.489, 10.624], [9.993, 7.157, 12.548], [4.484, 0.872, 9.54], [2.23, 8.763, 9.402], [1.746, 4.68, 9.58], [4.184, 5.686, 8.066], [3.039, 8.45, 10.765], [8.884, 2.545, 8.29], [4.571, 6.675, 5.669], [6.017, 2.934, 6.432], [1.333, 4.062, 6.673], [7.007, 1.173, 11.503], [1.944, 7.844, 11.805], [6.172, 4.311, 13.301], [3.618, 9.786, 11.448], [9.097, 10.41, 7.649], [0.724, 2.324, 13.56], [2.568, 8.235, 5.688], [2.949, 1.886, 11.378], [8.727, 3.839, 7.317], [0.103, 9.724, 12.184], [7.045, 1.076, 9.892], [7.56, 3.459, 6.228], [8.529, 6.553, 12.2], [10.188, 4.301, 6.68], [7.564, 2.604, 11.904], [1.618, 2.688, 5.839], [0.97, 7.788, 9.041], [1.311, 6.202, 9.269], [9.714, 0.455, 11.655], [4.386, 8.223, 7.765], [10.269, 1.761, 12.404], [6.209, 0.022, 7.684], [9.814, 0.713, 10.071], [0.701, 8.116, 7.506], [10.209, 9.089, 5.488], [0.842, 3.662, 10.523], [2.188, 3.325, 11.441], [6.171, 10.5, 6.054], [0.667, 1.459, 7.944], [8.376, 6.575, 10.555], [1.726, 3.46, 12.984], [4.167, 7.38, 10.304], [5.818, 1.536, 5.593], [7.659, 10.104, 5.478], [1.819, 3.884, 8.195], [4.148, 8.184, 6.143], [5.887, 1.155, 8.794], [1.2, 8.951, 6.202], [4.926, 4.071, 6.04], [9.696, 1.158, 8.534], [5.078, 9.391, 5.553], [10.358, 2.811, 14.803], [7.242, 4.147, 12.032], [1.77, 10.483, 6.214], [5.759, 2.565, 8.003], [1.356, 7.973, 20.669], [4.144, 2.742, 23.85], [0.144, 9.746, 22.261], [9.059, 6.745, 18.364], [0.036, 7.95, 16.784], [2.488, 0.91, 18.675], [6.81, 7.992, 22.747], [1.582, 1.203, 16.607], [4.146, 6.241, 23.848], [3.001, 0.993, 24.271], [1.35, 1.087, 20.542], [5.443, 7.991, 24.219], [6.215, 3.42, 18.088], [0.146, 6.244, 22.261], [5.394, 9.745, 22.263], [10.185, 4.844, 16.818], [0.191, 4.492, 24.216], [7.92, 2.742, 22.458], [7.922, 6.243, 22.456], [0.294, 3.035, 16.736], [6.705, 8.038, 20.624], [9.25, 1.016, 20.158], [1.286, 4.419, 20.696], [2.58, 8.226, 19.15], [6.585, 4.494, 20.627], [1.144, 2.755, 18.596], [8.25, 4.493, 24.269], [5.793, 6.325, 20.024], [5.391, 2.744, 22.262], [3.002, 7.993, 24.27], [9.365, 4.417, 19.724], [9.104, 9.335, 18.318], [0.141, 2.741, 22.258], [9.395, 2.741, 23.846], [2.999, 4.493, 24.274], [6.374, 6.038, 18.097], [5.441, 4.492, 24.219], [9.398, 9.742, 23.849], [4.332, 5.002, 19.286], [9.395, 6.241, 23.846], [0.194, 0.994, 24.218], [5.576, 2.86, 19.896], [1.559, 4.493, 22.745], [2.672, 9.744, 22.459], [5.496, 9.594, 20.111], [5.394, 6.242, 22.262], [3.592, 10.062, 19.666], [6.216, 1.012, 20.406], [9.408, 7.997, 20.57], [8.252, 0.994, 24.274], [4.146, 9.743, 23.848], [6.809, 0.993, 22.748], [2.181, 6.717, 14.779], [10.331, 6.332, 20.17], [4.927, 4.884, 17.092], [2.943, 7.646, 17.258], [2.669, 2.744, 22.46], [2.673, 6.242, 22.459], [2.489, 4.344, 19.106], [5.442, 0.994, 24.22], [1.558, 0.992, 22.744], [3.446, 7.936, 15.437], [9.048, 2.461, 17.311], [7.921, 9.743, 22.465], [1.56, 7.993, 22.745], [1.262, 9.765, 18.667], [8.252, 7.99, 24.273], [0.193, 7.994, 24.217], [6.808, 4.493, 22.745], [4.306, 7.694, 19.963], [10.227, 9.747, 20.11], [10.327, 2.624, 20.254], [9.196, 8.055, 17.489], [5.87, 9.381, 18.126], [1.68, 1.104, 14.114], [7.201, 4.982, 15.571], [8.56, 4.94, 12.5], [5.416, 10.131, 16.858], [6.765, 7.19, 15.13], [10.259, 10.555, 15.367], [1.254, 6.253, 16.58], [8.398, 1.133, 15.828], [5.167, 3.587, 15.474], [5.3, 9.083, 15.675], [1.267, 0.264, 15.382], [8.088, 8.062, 16.43], [1.471, 6.224, 18.851], [2.157, 9.562, 15.325], [7.406, 2.622, 14.691], [8.18, 4.667, 17.909], [6.497, 3.822, 14.777], [3.645, 2.516, 19.377], [6.527, 0.576, 16.443], [4.086, 0.331, 17.146], [7.398, 7.222, 13.118], [2.819, 4.542, 17.1]]}, "run_times": ["melt and quench of 2 cells with the learned potential PET-MAD, 64 runs (168 atoms): 2,691 to 5,800 s each on 4 vCPUs (AMD EPYC, Intel Xeon).", "r²SCAN relaxation, 128 runs (168 atoms): 142 to 1,393 s each on 16 vCPUs (AMD EPYC, Intel Xeon).", "HSE06 single point, 4 runs (168 atoms): 432 to 876 s each on 16 vCPUs (AMD EPYC, Intel Xeon)."]}